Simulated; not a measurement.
{"formula": "Au4ZnGa", "space_group": "Cmc2_1", "property": "Mössbauer parameters", "of": {"nucleus": "197Au"}, "method": {"name": "r²SCAN", "program": "dft", "known_error": "Those of linear gold(I) were 11 to 38% too small, and those of square-planar gold(III) up to 1.9 mm/s off, most of all where the measured one is near zero."}, "notes": ["Spin–orbit coupling is left out, which can move the gradients at and beside Au. In our tests it moved some heavy elements' by next to nothing, and Bi's in Bi₂Se₃ by over half."], "structure": {"cell": {"a": 3.232, "b": 18.26, "c": 7.089}, "sites": [["Au", "4a", 0, 0.0418, 0], ["Au", "4a", 0, 0.3065, 0.0961], ["Au", "4a", 0, 0.323, 0.4938], ["Au", "4a", 0, 0.4241, 0.8293], ["Zn", "4a", 0, 0.1911, 0.3003], ["Ga", "4a", 0, 0.438, 0.2073]], "relaxed_in": "r²SCAN", "starting_structure": "a calculated one from the Alexandria database"}, "values": {"sites": {"Au1": {"isomer_shift_mm_per_s": null, "quadrupole_splitting_mm_per_s": -0.65, "Vzz_1e21_V_per_m2": -5.85, "asymmetry": 0.58, "Vzz_axis": "at 57° to its shortest bond (to Ga)"}, "Au2": {"isomer_shift_mm_per_s": null, "quadrupole_splitting_mm_per_s": 1.74, "Vzz_1e21_V_per_m2": 15.2, "asymmetry": 0.69, "Vzz_axis": "along a"}, "Au3": {"isomer_shift_mm_per_s": null, "quadrupole_splitting_mm_per_s": 0.88, "Vzz_1e21_V_per_m2": 7.96, "asymmetry": 0.54, "Vzz_axis": "along a"}, "Au4": {"isomer_shift_mm_per_s": null, "quadrupole_splitting_mm_per_s": 1.14, "Vzz_1e21_V_per_m2": 10.0, "asymmetry": 0.68, "Vzz_axis": "along a"}}}, "ground_state": {"method": "r²SCAN", "program": "dft", "energy_above_hull_meV_per_atom": 34, "magnetic_order": "none"}, "notes_on_the_results": {"notes": ["The parameters are for atoms at rest. Velocities are for the γ ray of 77.3 keV. The splitting has the sign of eQVzz, for the ground level's tabulated quadrupole moment Q of +547 mb (Stone, IAEA, INDC(NDS)-0833, 2021). A site's number counts its element's sites in the structure's order.", "At Au1 the isomer shift comes out as +0.84 mm/s.", "At Au2 the isomer shift comes out as +2.30 mm/s.", "At Au3 the isomer shift comes out as +0.63 mm/s.", "At Au4 the isomer shift comes out as +1.11 mm/s.", "By Löwdin's projections in the DFT code, Au2's d orbitals hold 9.74 electrons, and dxy + dx²−y² − (dxz + dyz)/2 − dz² is −0.08, with z along the axis of Vzz; Au3's d orbitals hold 9.77 electrons, and dxy + dx²−y² − (dxz + dyz)/2 − dz² is −0.03, with z along the axis of Vzz; Au4's d orbitals hold 9.72 electrons, and dxy + dx²−y² − (dxz + dyz)/2 − dz² is −0.06, with z along the axis of Vzz. These counts move charge from anions to cations, so they compare only between sites with like neighbours, and to about 0.03 electron. A positive imbalance makes Vzz more positive, but uneven p orbitals, which aren't counted, often outweigh it.", "The isomer shift is against a source in Pt, from the density at the nucleus by a straight line that is fitted to the measured shifts of 12 sites. It misses those by nearly a fifth of their range, so the shift isn't given as a value."]}, "run_times": {"this_property": ["r²SCAN single point with electric field gradients (12 atoms, 960 k-points): 94 s on 4 vCPUs (Intel Xeon).", "r²SCAN single point with electric field gradients on a coarser k-mesh as a check (12 atoms, 525 k-points): 52 s on 4 vCPUs (Intel Xeon).", "r²SCAN single point (12 atoms, 400 k-points): 54 s on 4 vCPUs (AMD EPYC).", "Together these used 13 vCPU-minutes."]}}